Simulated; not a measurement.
{"formula": "Cu6NbVTe8", "space_group": "P-42m", "property": "spin–orbit splittings at the band edges", "method": {"name": "r²SCAN with spin–orbit coupling", "program": "dft", "known_error": "In our tests on 11 semiconductors with no atom heavier than tellurium, r²SCAN's split-off energies were typically 5% under the measured ones (in Carrier and Wei, arXiv:cond-mat/0403409), while its gaps are usually too narrow, and its spin splittings have had only one test against measurement (Sakano et al., arXiv:1205.3005)."}, "notes": ["The bands, and so the gap, were made self-consistent with spin–orbit coupling, with no atom moved.", "The remaining notes are on the crystal's structure and ground state.", "r²SCAN+rVV10 puts Cu's and Ag's filled d levels too high, so such a compound's gap is typically 0.6 to 1.1 eV too narrow, and can close."], "caution": "Some of these results are doubtful; see the notes after them.", "values": {"r²SCAN_gap_without_the_coupling_eV": 0.81, "r²SCAN_gap_with_the_coupling_eV": 0.73, "valence_top_at": "M", "conduction_bottom_at": "Γ", "valence_spin_splitting_meV": 0, "valence_spin_splitting_coefficient_α_eV_Å": 0.15, "conduction_spin_splitting_meV": 0, "conduction_spin_splitting_coefficient_α_eV_Å": "under 0.05"}, "structure": {"cell": {"a": 5.877, "c": 11.739}, "sites": [["Cu", "2e", 0.5, 0, 0], ["Cu", "2f", 0.5, 0, 0.5], ["Cu", "2g", 0, 0, 0.2506], ["Nb", "1a", 0, 0, 0], ["V", "1c", 0, 0, 0.5], ["Te", "4n", 0.252, 0.252, 0.3745], ["Te", "4n", 0.2606, 0.2606, 0.8691]], "relaxed_in": "r²SCAN+rVV10", "starting_structure": "a guess, made by putting other elements into another crystal's structure, and relaxing or resizing it with learned potentials"}, "ground_state": {"method": "r²SCAN+rVV10", "program": "dft", "energy_above_hull_meV_per_atom": 0, "magnetic_order": "none"}, "notes_on_the_results": {"notes": ["r²SCAN's gap with the coupling, 0.73 eV, is well under HSE06's with spin–orbit coupling, 1.24, which can make the spin splittings many times too large.", "Without the coupling, the valence edge at M has three levels within 13 meV. With it, the second pair of levels there lies 6.8 meV lower than the first, and the third 258 meV lower. The closest fit to one threefold level has a split-off energy of 254 meV. That doesn't count as a value, since without the coupling another level lies only 290 meV beyond them, and may be among those pairs.", "Without the coupling, the conduction edge isn't a threefold level that lies clear of the other bands, so it gets no split-off energy.", "Spins at the valence edge: the band's two branches lie within 1 meV of each other. Near M they part by 2αk, with a linear coefficient α of 0.15 eV Å across [0 0 1] and next to nothing along it. The spins turn the opposite way to k as k goes round the point, in Dresselhaus's pattern. Their component along any one axis makes up at most 50% of their squared length, with each direction of k weighted by its splitting squared. Rashba's pattern makes up 0% of the spins' squared length, with the same weights.", "Spins at the conduction edge: the band's two branches lie within 1 meV of each other. Near Γ they have no splitting that is linear in k, or one with a coefficient under 0.05 eV Å. The fit gives about 0.021, which is too small to be resolved here."]}, "run_times": {"this_property": ["r²SCAN single point, 2 runs (16 atoms): 22 s (32 k-points) and 39 s (100 k-points) on 4 vCPUs (AMD EPYC).", "r²SCAN single point with band energies (16 atoms, 64 k-points, bands at 59 k-points): 23 s on 16 vCPUs (AMD EPYC).", "r²SCAN single point with band energies (16 atoms, 64 k-points, bands at 13 k-points): 32 s on 4 vCPUs (AMD EPYC).", "r²SCAN+SOC single point with band energies (16 atoms, 75 k-points, with a search for the band edges over many further k-points): 2.1 min on 16 vCPUs (AMD EPYC).", "Together these used 46 vCPU-minutes."]}}